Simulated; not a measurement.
{"material": "amorphous Fe₅₅B₁₉P₁₈Zr₈", "nominal_atomic_percent": {"B": 19.0, "Fe": 55.0, "P": 18.0, "Zr": 8.0}, "how_its_cells_were_made": "The learned potential PET-OMat-S 1.0 cooled 4 melts of about 100 atoms (starting temperature 2500 to 3000 K) at 70 to 84 K/ps, with its pressure corrected to DFT's, to 45% of their starting temperature, and then to 300 K in a few ps. VASP, in r²SCAN at one k-point, with collinear spin from a ferromagnetic start, then relaxed each glass's atoms and volume at 0 K. So fast a quench leaves more disorder than a real glass has, and the composition may really crystallise or unmix.", "cell": "Number 3 of 3. One cell's values scatter about the glass's.", "atoms_in_the_cell": {"B": 20, "Fe": 56, "P": 18, "Zr": 8}, "structure": {"method": "A learned potential's quench, relaxed in r²SCAN by VASP.", "cubic_cell_side_angstrom": 10.528, "positions_angstrom": {"B": [[9.13, 1.04, 1.9], [4.24, 8.62, 8.74], [3.65, 2.0, 9.07], [6.17, 0.02, 0.61], [3.55, 5.28, 9.54], [1.27, 9.42, 10.45], [10.4, 5.78, 1.8], [8.71, 8.66, 9.21], [5.28, 9.31, 9.97], [3.84, 9.83, 1.65], [9.7, 1.33, 9.23], [3.16, 6.69, 10.5], [7.11, 8.07, 1.89], [6.4, 5.18, 8.58], [6.73, 6.86, 0.55], [2.7, 5.26, 0.91], [6.43, 0.14, 9.31], [7.8, 2.92, 6.45], [1.33, 5.8, 2.88], [3.26, 8.23, 2.02]], "Fe": [[6.01, 3.85, 6.94], [5.01, 3.82, 9.22], [10.51, 7.35, 3.19], [7.14, 2.26, 1.98], [7.01, 2.25, 8.56], [1.5, 1.38, 8.85], [8.25, 10.49, 8.37], [1.03, 7.38, 5.77], [4.68, 5.41, 0.84], [9.69, 5.12, 10.41], [7.87, 4.8, 5.51], [0.11, 0.63, 0.45], [2.85, 0.71, 0.26], [7.24, 8.87, 10.51], [9.37, 1.79, 7.24], [9.91, 3.86, 6.17], [5.22, 8.17, 1.24], [4.33, 5.5, 7.49], [4.58, 8.39, 6.82], [7.6, 9.68, 4.55], [6.65, 6.47, 7.1], [8.06, 1.03, 0.05], [7.89, 6.87, 4.26], [6.43, 6.18, 2.46], [6.34, 2.97, 4.59], [2.54, 7.13, 3.7], [4.94, 1.06, 2.0], [2.38, 9.7, 8.44], [5.24, 6.88, 9.46], [7.05, 4.78, 0.09], [3.13, 3.32, 0.13], [10.35, 7.44, 9.58], [9.73, 9.02, 0.84], [8.29, 4.39, 8.06], [8.72, 6.81, 1.31], [4.26, 1.28, 4.57], [10.43, 9.89, 8.94], [2.69, 7.06, 8.38], [1.68, 9.61, 2.0], [10.5, 5.76, 7.78], [4.47, 0.16, 8.49], [0.79, 1.64, 2.42], [1.42, 5.42, 9.78], [0.0, 3.35, 8.81], [7.91, 6.67, 9.25], [6.49, 8.77, 8.24], [1.11, 4.28, 1.61], [9.31, 3.32, 1.67], [7.45, 10.23, 2.13], [3.32, 1.99, 7.03], [9.73, 4.89, 3.53], [3.2, 8.73, 10.5], [1.35, 7.17, 1.02], [5.32, 1.65, 10.22], [2.54, 3.86, 8.32], [10.1, 10.21, 3.16]], "P": [[5.32, 3.35, 1.12], [2.92, 0.9, 2.87], [4.28, 3.36, 5.44], [4.29, 6.58, 2.62], [0.79, 3.38, 3.75], [1.09, 2.59, 6.89], [6.49, 8.22, 5.67], [8.67, 8.54, 2.99], [9.9, 6.04, 5.4], [3.17, 7.02, 5.91], [6.34, 0.83, 3.8], [0.84, 8.3, 7.66], [8.99, 10.51, 5.99], [8.61, 3.11, 9.95], [7.53, 4.4, 3.22], [3.73, 10.41, 6.25], [1.27, 8.93, 4.2], [1.03, 2.66, 0.2]], "Zr": [[8.91, 8.07, 6.81], [8.86, 2.03, 4.27], [6.39, 0.69, 6.47], [4.64, 9.2, 3.91], [1.97, 4.78, 5.63], [3.37, 3.8, 2.93], [1.04, 0.06, 6.11], [5.24, 5.82, 4.92]]}}, "density": {"method": "The volume that VASP's r²SCAN gave after the learned potential's quench.", "known_error": "Against 31 measured amorphous metals it was 3% high on average, and its root-mean-square error in a change was 9%.", "g_per_cm3": 6.59}}